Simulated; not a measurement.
{"formula": "KCoBr4", "space_group": "Fddd", "property": "electric field gradients and quadrupole couplings", "method": {"name": "r²SCAN+U+rVV10 (U = 2.3 eV on Co)", "program": "dft", "known_error": "In our tests on 74 crystals, none a known magnet or with a U, 83 quadrupole couplings lay typically 10% from the measured ones, but small ones can be far off, and in four salts with nearly degenerate d orbitals Fe's Mössbauer splittings were mostly 1.6 to 3 times too large."}, "notes": ["The gradients are for atoms at rest. Vzz is the tensor's principal value of largest size. A coupling is the size of eQVzz/h, for the isotope's tabulated quadrupole moment Q (Stone, IAEA, INDC(NDS)-0833, 2021).", "The gradients are those of the magnetic state, whose order, uneven filling of the orbitals or slight distortion can give a site a gradient or an asymmetry that the structure's symmetry forbids. Where it makes a site's atoms differ, the largest is given. An NQR line leaves out the hyperfine field of that order, which would split it.", "The remaining notes are on the crystal's structure and ground state.", "In our tests on five chlorides and bromides, the gap in r²SCAN with a U was up to 1.5 eV too narrow.", "r²SCAN+U+rVV10 can choose the wrong magnetic order, or give one to a crystal that really has none.", "With a U, an order of the d orbitals can distort a crystal far more than it really does."], "caution": "The crystal's structure or ground state is in some doubt; see the notes after the results.", "values": {"sites": {"K": {"Vzz_1e21_V_per_m2": -0.74, "asymmetry": 0.76, "isotope": "39K", "quadrupole_coupling_size_MHz": 1.08, "highest_NQR_line_MHz": 0.588}, "Co": {"Vzz_1e21_V_per_m2": 14.8, "asymmetry": 0.5, "isotope": "59Co", "quadrupole_coupling_size_MHz": 150, "highest_NQR_line_MHz": 31.3}, "Br": {"Vzz_1e21_V_per_m2": 25.9, "asymmetry": 0.09, "Vzz_axis": "towards a neighbouring Co", "isotope": "79Br", "quadrupole_coupling_size_MHz": 193, "highest_NQR_line_MHz": 96.6}}}, "structure": {"origin_choice": 2, "cell": {"a": 8.169, "b": 13.004, "c": 15.822}, "sites": [["K", "8a", 0.125, 0.125, 0.125], ["Co", "8b", 0.125, 0.125, 0.625], ["Br", "32h", 0.0389, 0.2672, 0.9556]], "relaxed_in": "r²SCAN+U+rVV10 (U = 2.3 eV on Co)", "starting_structure": "a calculated one from the Alexandria database"}, "ground_state": {"method": "r²SCAN+U+rVV10", "program": "dft", "energy_above_hull_meV_per_atom": 154, "magnetic_order": "antiferromagnetic"}, "notes_on_the_results": {"notes": ["Among the atoms of Br, Vzz lies along 4 different directions.", "By Löwdin's projections, Br's p orbital along the axis of Vzz holds 1.69 electrons, and the two across it 1.91 each on average. These counts move charge from anions to cations, so they compare only between sites with like neighbours, and to about 0.03 electron. In our tests such counts followed large changes of a gradient, but not always those of about 10%.", "The remaining notes are on the crystal's structure and ground state.", "The crystal's relaxation began in space group I4_1/amd with 12 atoms in the primitive cell, and didn't keep that symmetry.", "The electrons with a U may settle in several states, and this is the lowest that a search found in this cell."]}, "run_times": {"this_property": ["r²SCAN+U+rVV10 single point with electric field gradients (12 atoms, 5×5×5 k-mesh, spin-polarised): 38 s on 16 vCPUs (AMD EPYC).", "r²SCAN+U+rVV10 single point (12 atoms, 5×5×5 k-mesh, spin-polarised): 1.7 min on 16 vCPUs (Intel Xeon).", "Together these used 37 vCPU-minutes."]}}